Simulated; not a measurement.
{"formula": "K2AgSbS4", "space_group": "Pnn2", "property": "point defect", "of": {"defect": "Ba on K's site", "site": ["K", "2a", 0, 0, 0]}, "method": {"name": "HSE06 supercell at one k-point, with the atoms held where r²SCAN+rVV10 left them after a search in PBEsol, and corrected for its size", "program": "VASP 6.6.1, with our DFT code for the band gap and the permittivities, and pydefect 0.10.1 for the correction"}, "notes": ["Charges from +1 to −1 were calculated, in a supercell of 64 atoms whose images lie 12.9 Å apart. There, at one mean-value k-point, away from Γ, VASP relaxed 13 defect structures with PBEsol, and then, with r²SCAN+rVV10, the best at each charge that the defect held. A relaxation stops, often at its first step in the second functional, once it is predicted to gain under 4 meV more in the first or 8 meV in the second, and that gain is counted. One that runs out of steps may have up to 50 meV left. The size correction (after Kumagai and Oba) uses a static permittivity of 8.4 to 8.9 by axis. Of three sites it is on the one that is lowest at a charge of +1, by 0.11 and 0.26 eV in PBEsol. Its other charges were started only there, and on another site its levels may differ.", "This Ba has its usual valence at a charge of +1, so at −1 the last electrons may be trapped on the host's atoms beside it. Only the nearest neighbours are listed, so longer bonds may be left out.", "The remaining notes are on the crystal's structure and ground state.", "r²SCAN+rVV10 puts Cu's and Ag's filled d levels too high, so such a compound's gap is typically 0.6 to 1.1 eV too narrow, and can close."], "caution": "Some of these results are doubtful; see the notes after them.", "structure": {"cell": {"a": 10.212, "b": 10.494, "c": 7.852}, "sites": [["K", "2a", 0, 0, 0], ["K", "2b", 0, 0.5, 0.3376], ["K", "4c", 0.2548, 0.2291, 0.4994], ["Ag", "2a", 0, 0, 0.5125], ["Ag", "2b", 0, 0.5, 0.7968], ["Sb", "4c", 0.2281, 0.7742, 0.5001], ["S", "4c", 0.0449, 0.7974, 0.3196], ["S", "4c", 0.075, 0.2783, 0.8438], ["S", "4c", 0.2145, 0.9486, 0.6881], ["S", "4c", 0.2182, 0.577, 0.64]], "relaxed_in": "r²SCAN+rVV10", "starting_structure": "a measured one from the Crystallography Open Database"}, "values": {"host_band_gap_eV": 2.2, "stable_charges": null, "transition_levels": [{"charges": "+1/-1", "above_valence_band_eV": null, "below_conduction_band_eV": null}]}, "ground_state": {"method": "r²SCAN+rVV10", "program": "our DFT code", "energy_above_hull_meV_per_atom": 2, "magnetic_order": "none"}, "notes_on_the_results": {"notes": ["VASP then ran HSE06 on two of the defect's structures and on the perfect cell, with the atoms held. Those are the states that were stable in r²SCAN or might become so, and the hybrid hasn't tested any other charge. The valence-band top is the perfect cell's highest level, moved by r²SCAN's step from its k-point to the true top, and the gap of 2.2 eV is HSE06's by our DFT code. These values leave out spin–orbit coupling, which hardly changes the ground state's gap.", "The study in r²SCAN has these doubts. At a charge of −1, but for the move of the conduction-band bottom to HSE06's, electrons are bound hardly more deeply than in the perfect crystal, if at all, and may lie on the host. So that charge isn't counted. Whether a charge more negative than 0 is stable isn't known, since that turns on an energy that this method can't give. The hybrid ran only on its structures, so a level beside a charge of −1 isn't settled here either.", "As the Fermi level rises through the gap, the defect's charge seems to go from +1 to −1. (+1/−1) isn't settled: at a charge of 0, the search for a trapped electron found only one that has at most a quarter of its orbital on any one atom, and whose depth this method can't give. Such a carrier can still be a small polaron that one atom shares with its neighbours. By r²SCAN or r²SCAN+rVV10, with the self-interaction taken out, most that we examined had over two thirds of their orbital on seven atoms. Whatever that state's energy, the charges +1 and −1 cross 1.81 eV above the valence-band top and 0.39 eV below the conduction-band bottom, so the donor level is at least that deep. The charge of −1 may not be stable at all, since the state at a charge of 0 may lie lower.", "Counting from the valence-band top, the study from r²SCAN+rVV10's energies, in the same gap, has (+1/−1) unsettled at 1.61 eV. Not all of that study's levels are settled.", "At a charge of +1, it has 8 S at 3.20 to 3.30 Å, 1 Ag at 3.85 Å and 2 K at 3.93 Å, where K had 8 S at 3.18 to 3.33 Å, 2 K at 3.79 Å and 1 Ag at 3.83 Å. At a charge of −1, it has 8 S at 2.99 to 3.40 Å, 2 K at 3.85 to 3.89 Å and 1 Ag at 3.88 Å, where K had 8 S at 3.18 to 3.33 Å, 2 K at 3.79 Å and 1 Ag at 3.83 Å."], "on_the_method": {"known_error": "Twenty donors' levels were 0.13 eV from measured ones on average, but the eight deeper than 0.1 eV were 0.3 off and the worst 1.2."}}, "run_times": {"this_property": ["Our DFT code, r²SCAN single point (32 atoms, 3×3×3 k-mesh): 34 s on 4 vCPUs (AMD EPYC).", "Our DFT code, r²SCAN single point (32 atoms, 54 k-points): 22 s on 16 vCPUs (AMD EPYC).", "Our DFT code, r²SCAN single point with band energies, 3 runs (32 atoms): from 17 s (36 k-points, bands at 4 k-points) to 43 s (3×3×3 k-mesh, bands at 47 k-points) on 16 vCPUs, summing to 85 s.", "Our DFT code, HSE06 single point with band energies (32 atoms, 12 k-points, bands at 2 k-points): 3.9 min on 32 vCPUs (Intel Xeon).", "Our DFT code, r²SCAN DFPT Γ-point phonons, permittivity and Born charges with their ground state (32 atoms, 24 k-points, further k-points of its own for the field's response): 3.7 min on 16 vCPUs (AMD EPYC).", "pydefect, finite-size charge corrections, 18 runs: 2 to 3 s each on 4 vCPUs, summing to 39 s.", "Its runs, timed or not, include those on the perfect crystal, and the semilocal search for the defect's structures."]}}